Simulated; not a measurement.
{"step": "Ti(NH2)CpCl3* → Ti(HCl)Cp(NH)Cl2*", "abbreviations": {"Cp": "cyclopentadienyl, C5H5"}, "face": "TiN(100)", "about": "Part of a network of reactions for the thermal atomic layer deposition of TiN on itself. The slab was cut from the crystal at rev-vdW-DF2's lattice (a = 4.230 Å), and is 6.4 Å thick, with its lowest 50% of atoms held and N and Ti outermost. In rev-vdW-DF2 it had the lowest surface energy of 6 endings with the film's own formula, of 6 low-index faces that aren't polar, each in its smallest cell. In rev-vdW-DF2's tests of this slab with Cl, CO and an adatom, a finer k-mesh than the energies' moved an energy of adsorption by up to 0.03 eV (1.4%), a wider cell (where the site was the same) by 0.010 eV (0.5%), and more held layers by 0.12 eV (6.2%), where the percentages are of those energies' mean size. Its low work function can bring the program's warning of density in the vacuum, but 7.5 Å more vacuum moved the energies of NH₃, NH₂ and Br by under 0.001 eV (0.1% of their binding). Vibrations are taken on a rigid slab, so by the reduced mass the stretch of a bond to one of its N, other than H's, can be a quarter or more too low.", "method": "Plane-wave PAW DFT in our DFT code. rev-vdW-DF2 made the structures and vibrations, from starts that learned potentials proposed, and r²SCAN+rVV10, optB88-vdW and RPBE are single points on those structures. optB88-vdW is close kin to rev-vdW-DF2, so their agreement shows little, and RPBE has no dispersion, so it binds large fragments too weakly. A star marks what is adsorbed. Each fragment is alone in its cell on a clean face, where a film that grows is crowded and rough. Energies are electronic, with no zero-point energy unless they say so. The slab is Ti60N60, with its lowest 60 atoms held, in a cell of 1.34 nm² by 25 Å, with a dipole correction. Its k-mesh is 2×2 shifted for structures and 2×2 shifted for energies, which are extrapolated from a Gaussian smearing of 0.2 eV. Each energy had a search for lower electronic states. rev-vdW-DF2's also tested for a magnet, and the other methods have spin only where it found one. Wavenumbers are with the slab held still, so by the reduced mass the stretch of a bond to one of its atoms is too low, by up to about half where that atom is much the lighter. Reactants and products are each at their lowest found, and apart, from runs that aren't among those timed here. Atoms count as bonded within 1.22 times the sum of their covalent radii plus 0.1 Å, and hollows of different stacking aren't told apart.", "search": "The learned potential PET-MAD began 36 scans and 80 guesses with the bonds half made, and refined the lowest. DFT tried 1 of the lowest paths, and a lower one may exist. Moves between sites and conformers are taken to be faster than the step. One calculator jumped between all these structures, which is the likely cause of any warning on its trajectory's energy.", "known_errors": ["Against 15 barriers of small molecules on Ru, Rh, Ir and NiAl, derived from measurements (three are those of functionals that match molecular beams, one of them RPBE), the mean absolute error was 0.41 eV (46% of the mean size) in rev-vdW-DF2, 0.50 (55%) in r²SCAN+rVV10, 0.35 (39%) in optB88-vdW and 0.16 (18%) in RPBE. On average rev-vdW-DF2 put the 7 from the gas 0.56 eV (77%) too low, the 5 splittings on the surface 0.29 eV (31%) too low and the 3 recombinations 0.28 eV (22%) too high. In rev-vdW-DF2, 29 differences between them of over 0.2 eV (0.87 on average) were 58% off, and 86% had the right sign. So rev-vdW-DF2 missed our pass mark (0.2 eV and 25%, with differences under 50% off and 85% right in sign). RPBE met it. Trends between faces are barely tested. No measured case had a halogen, a precursor or a large ligand, or was on Mo or a silicide.", "In all 26 whole reactions that were checked against tabulated enthalpies (of metal halides, carbonyls and RuO₄), all four methods put the way from the gaseous precursor to the film too far uphill, by a mean 1.6 to 1.9 eV a molecule (47% to 57% of the mean size). Their spread doesn't show this error, and how it's shared among the steps is unknown.", "A random 162 steps were searched again on PET-MAD alone, about three times as hard and from another seed. In rev-vdW-DF2 its top was over 0.1 eV lower (about 14% of a typical barrier) in 24, and that much higher in 11. Only 10 of the lower ones were converged saddles that lead to the products, and those were at most 0.5 eV lower.", "As a test of the program alone, VASP made r²SCAN+rVV10 single points on the same structures for 1099 steps of smaller fragments without spin. Its barriers differed from our DFT code's by a mean 0.004 eV (0.6% of their mean size), and by at most 0.03."], "outcome": "On the lowest proposed path DFT found no saddle, and its products relaxed straight back to the reactants. The path may rise further, so the barrier is a lower bound for it. The top is no stationary point: DFT relaxed it with its reacting coordinates held where PET-MAD's path was highest, and with springs on any other bond within the adsorbate that was about to part.", "reaction_energy_eV": {"rev-vdW-DF2": 1.72, "r²SCAN+rVV10": 2.04, "optB88-vdW": 1.76, "RPBE": 2.22, "range": "0.50 eV, 26% of their mean size (0.32 eV without RPBE)", "signs": "agree"}, "in_rev-vdW-DF2": {"apart": {"Ti(NH2)CpCl3*": "Cl to 1 Ti (×3); N to 1 Ti", "Ti(HCl)Cp(NH)Cl2*": "Ti to 1 N and 4 Ti; C to 1 Ti; Cl to 1 Ti (×2); N to 1 Ti"}, "along_the_path": {"before": {"parting_N15–H17_Å": 1.03, "forming_Cl14–H17_Å": 2.93, "bonded": "Cl to 1 Ti (×3); N to 1 Ti"}, "top": {"eV_against_the_top_on_the_structures_mesh": 0.0, "parting_N15–H17_Å": 2.72, "forming_Cl14–H17_Å": 1.29, "bonded": "Ti to 1 Ti; Cl to 1 Ti (×3); N to 1 Ti"}}, "at_the_top": {"bonds_to_the_slab_Å": {"Ti1–Ti(s)": [3.41], "Cl12–Ti(s)": [2.55], "Cl13–Ti(s)": [2.61], "Cl14–Ti(s)": [2.82], "N15–Ti(s)": [2.09]}, "own_bonds_Å": {"Ti1–C2": 2.37, "Ti1–C4": 2.4, "C2–C4": 1.42, "Ti1–C6": 2.4, "C4–C6": 1.42, "Ti1–C8": 2.38, "C6–C8": 1.42, "Ti1–C10": 2.37, "C2–C10": 1.42, "C8–C10": 1.42, "Ti1–Cl12": 2.39, "Ti1–Cl13": 2.5, "Ti1–Cl14": 2.83, "Ti1–N15": 1.83, "Cl14–H17": 1.29}, "bader_charge_e": -0.86, "bader_charges_e": {"Ti1": 1.82, "C2": -0.14, "C4": -0.12, "C6": -0.11, "C8": -0.12, "C10": -0.13, "Cl12": -0.66, "Cl13": -0.7, "Cl14": -0.42, "N15": -1.23}, "work_function_eV": {"clean": 3.18, "with_it": 3.31}, "d_band_centre_of_the_bonded_atoms_when_clean_eV": 0.79, "largest_move_of_a_slab_atom_Å": 0.22, "wavenumbers_cm-1": "256i 110i 50 59 64 79 92 111 121 126 158 189 213 223 246 257 262 284 290 318 354 432 518 595 598 672 746 799 804 820 832 832 889 907 1012 1017 1061 1062 1134 1255 1367 1371 1432 1437 2427 3137 3142 3154 3157 3168 3391"}}, "run_times": ["a search for a fragment's poses with the learned potential PET-MAD (137 atoms): 765 s on 16 vCPUs (Intel Xeon).", "a search for a step's saddles with the learned potential PET-MAD (137 atoms): 5,121 s on 16 vCPUs (Intel Xeon).", "rev-vdW-DF2 search for a saddle and its ends in our DFT code, with the learned potential PET-MAD choosing the steps (137 atoms): 9,741 s on 16 vCPUs (Intel Xeon).", "rev-vdW-DF2 relaxation of a slab in our DFT code (120 atoms): 53 s on 16 vCPUs (AMD EPYC).", "rev-vdW-DF2 single point on a slab in our DFT code, with a search for lower electronic states, 3 runs (120 to 137 atoms): 85 to 949 s each on 16 vCPUs (AMD EPYC, Intel Xeon).", "r²SCAN+rVV10 single point on a slab in our DFT code, with a search for lower electronic states, 2 runs (120 to 137 atoms): 297 to 330 s each on 16 vCPUs (Intel Xeon).", "optB88-vdW single point on a slab in our DFT code, with a search for lower electronic states, 2 runs (120 to 137 atoms): 63 to 68 s each on 16 vCPUs (AMD EPYC, Intel Xeon).", "RPBE single point on a slab in our DFT code, with a search for lower electronic states, 2 runs (120 to 137 atoms): 45 to 79 s each on 16 vCPUs (Intel Xeon).", "rev-vdW-DF2 force constants of an adsorbate by finite differences in our DFT code, 3 runs (137 atoms): 1,744 to 2,137 s each on 16 vCPUs (AMD EPYC, Intel Xeon)."]}